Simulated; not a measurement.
{"material": "A free film of polar orthorhombic (Pca2₁) HfO2 with (100) faces, 6 layers of cations thick, in a 1×2 cell, at its crystal's own lattice, bare, doped with 1 × (2 Dy for Hf and 1 O vacancy) in the cell", "series": ["A free film of polar orthorhombic (Pca2₁) HfO2 with (100) faces, 6 layers of cations thick, in a 1×2 cell, at its crystal's own lattice, bare, doped with 1 × (a dopant's neutral group) in the cell. What changes is the dopant.", "A free film of HfO2, 6 layers of cations thick, with 4 in each, at its crystal's own lattice, doped with 1 × (2 Dy for Hf and 1 O vacancy) in the cell. What changes is the phase and its face.", "A free film of a compound in the phase polar orthorhombic (Pca2₁) with (100) faces, 6 layers of cations thick, in a 1×2 cell, at its crystal's own lattice, bare, doped with 1 × (2 Dy for the host's cation and 1 O vacancy) in the cell. What changes is the compound."], "method": "Plane-wave PAW DFT in VASP 6.6.1, with static nuclei and a 600 eV cutoff, on a neutral periodic film of Hf22Dy2O47 with 14 Å of vacuum and a dipole correction. It was cut from the crystal's r²SCAN+rVV10 structure (indexed on a cell of 5.225, 5.015 and 5.038 Å at 90.0°, 90.0° and 90.0°), with a face of 5.015 × 10.076 Å at 90.0°. The 4f shell of Dy is held in the core. Energies are on a 2×1 k-mesh that is shifted off Γ. Levels are on a 2×1 one with Γ, which can miss a band's edge, and so are HSE06's energies, as differences from r²SCAN+rVV10's. One-shot HSE06 is HSE06's energy and levels on r²SCAN+rVV10's orbitals, without self-consistency. There is no vibrational energy, substrate or electrode. The cell has 24 cation sites, 4 in each layer, so the dopants aren't dilute. At each depth the learned potential PET-MAD, with an electrostatic term of ours, searched their sites and surroundings, from the undoped film's r²SCAN+rVV10 structure. The dopants stay in the named layers of cations, or for an anion beside them, and anything that only balances their charge may lie about a layer further. The middle is only 2 layers under a face's, so it isn't the bulk. It is both central layers, which dopants may share, so the sign of the vacuum's step there can depend on which the search took. r²SCAN+rVV10 relaxed the lowest few, with every atom free and steps from PET-MAD, and the other functionals' values are single points on the lowest that keeps the phase, or failing that the lowest. For the solution energy the undoped film takes up 2 cations of bixbyite Dy2O3 and gives off 2 cations of monoclinic HfO2. By our own mark, a doped film keeps its phase if the bonds of the half of its cations that lie furthest from the dopants are, as vectors, within 0.16 Å of the undoped film's on average.", "known_errors": ["r²SCAN+rVV10's segregation energies, against 4 estimated from annealed surfaces (Y in ZrO2 and Al2O3, Ca in MgO and Mg in Al2O3): 143% off on average (our mark is 50%), and 3 are too large in size; 4 of 4 have the right sign. This missed our marks. Their trends across dopants, and the solution energies, are unchecked.", "The crystals' ionisation energies in HSE06, one-shot or self-consistent, against 9 from photoemission on oxides and GaN: 7% off on average (our mark is 10%), and 3 are too large in size; the changes between them are 71% off (mark 50%), and 24 of 27 go the right way. This missed our marks.", "A search with twice the effort, from another seed, found a lower form, by over 0.05 eV a cell, in 3 of 35 of the dopants' depths that keep their phase. The largest gain was 1.05 eV a cell, or 70% of their mean solution energy.", "In PBEsol, Quantum ESPRESSO's energies for each area differ from VASP's by 1.1% on average, in 82 of our bare films.", "On average over the 348 of our bare HfO2 films that had both, one-shot HSE06 differs from self-consistent HSE06 by 0.3% in the energy for each area, +0.05 eV (+0.6%) in the ionisation energy and +0.13 eV (+2.5%) in the gap.", "Another code, our DFT code, with its own PAW files, puts the polar, antipolar and tetragonal crystals' r²SCAN+rVV10 energies over the monoclinic's within 2.1 meV per cation of VASP's, and within 3.5%.", "A dopant's own empty level may be further off. One-shot gaps are wider than self-consistent ones by 10% in TiO2, 32% in CeO2, and within 5% of them in our other compounds that had both.", "A doped film often has several nearly tied forms, and which is lowest can change the vacuum's step by 1 eV, or as much as its whole size."], "doubts": ["Some of these results are doubtful; see the notes after them."], "thickness_at_the_crystal's_density_nm": 1.57, "segregation_energy_eV_per_Dy": {"about": "The film's energy with the dopants there, over that with them in its middle.", "in the top layer": {"r²SCAN+rVV10": -0.638, "r²SCAN": -0.571, "PBEsol": -0.548, "LDA": -0.641, "one-shot HSE06": -0.528, "methods_agree_on_the_sign": "yes"}, "in the second layer": {"r²SCAN+rVV10": -0.647, "r²SCAN": -0.656, "PBEsol": -0.662, "LDA": -0.647, "one-shot HSE06": -0.681, "methods_agree_on_the_sign": "yes"}}, "about_the_edges": "Against the vacuum beside each face. The film's own edges are its last filled and first empty levels, wherever in the film they lie.", "the_undoped_film's_own_edges_eV": {"r²SCAN+rVV10": {"top": {"ionisation_energy": 7.66, "electron_affinity": 3.38}, "bottom": {"ionisation_energy": 7.66, "electron_affinity": 3.38}, "gap": 4.29}, "one-shot HSE06": {"top": {"ionisation_energy": 8.44, "electron_affinity": 2.91}, "bottom": {"ionisation_energy": 8.43, "electron_affinity": 2.9}, "gap": 5.53}}, "about_the_sites": "Coordinations are Hoppe's effective ones, with their weighted bond lengths, and charges are Bader's. A vacancy's place is the undoped film's O site that is left over when the others are paired with the doped film's anions. Those often move so that two or more sites share the vacancy, and another of them, a few Å away, could then as well have been given.", "with_the_dopants": {"in the top layer": {"search": "PET-MAD relaxed 808 starts, of which 68 left the phase, and r²SCAN+rVV10 relaxed 4. Of PET-MAD's starts, 12 came from the forms that like dopants or hosts take. The others ended -0.45 (out of the phase), +0.03 and +0.11 eV from this one.", "r²SCAN+rVV10_change_in_the_bonds_far_from_them_A": 0.01, "that_change_in_each_layer_from_the_top_A": [0.55, 0.15, 0.04, 0.01, 0.01, 0.01], "solution_energy_eV_per_Dy": {"r²SCAN+rVV10": 0.078, "r²SCAN": 0.147, "PBEsol": 0.069, "LDA": -0.099, "one-shot HSE06": 0.15, "methods_agree_on_the_sign": "no"}, "change_from_the_undoped_film_in_the_top's_vacuum_over_the_bottom's_eV": {"r²SCAN+rVV10": -1.06, "r²SCAN": -1.06, "PBEsol": -1.01, "LDA": -1.01}, "the_film's_own_edges_eV": {"r²SCAN+rVV10": {"top": {"ionisation_energy": 6.62, "electron_affinity": 2.87}, "bottom": {"ionisation_energy": 7.67, "electron_affinity": 3.93}, "gap": 3.74}, "one-shot HSE06": {"top": {"ionisation_energy": 7.39, "electron_affinity": 2.63}, "bottom": {"ionisation_energy": 8.44, "electron_affinity": 3.68}, "gap": 4.76}}, "r²SCAN+rVV10_sites": [{"what": "Dy", "depth_under_the_top_layer_A": 0.03, "coordination": 4.4, "bond_A": 2.162, "bader_charge_e": 2.06}, {"what": "Dy", "depth_under_the_top_layer_A": -0.1, "distances_to_those_before_A": [3.79], "coordination": 3.9, "bond_A": 2.134, "bader_charge_e": 2.06}, {"what": "O vacancy", "depth_under_the_top_layer_A": -1.08, "distances_to_those_before_A": [2.25, 2.53]}]}, "in the second layer": {"search": "PET-MAD relaxed 808 starts, of which 82 left the phase, and r²SCAN+rVV10 relaxed 4. Of PET-MAD's starts, 12 came from the forms that like dopants or hosts take. The others ended +0.82, +0.88 and +1.03 eV from this one.", "r²SCAN+rVV10_change_in_the_bonds_far_from_them_A": 0.02, "that_change_in_each_layer_from_the_top_A": [0.98, 0.52, 0.1, 0.03, 0.01, 0.01], "solution_energy_eV_per_Dy": {"r²SCAN+rVV10": 0.069, "r²SCAN": 0.062, "PBEsol": -0.046, "LDA": -0.105, "one-shot HSE06": -0.003, "methods_agree_on_the_sign": "no"}, "change_from_the_undoped_film_in_the_top's_vacuum_over_the_bottom's_eV": {"r²SCAN+rVV10": -0.07, "r²SCAN": -0.07, "PBEsol": -0.07, "LDA": -0.07}, "the_film's_own_edges_eV": {"r²SCAN+rVV10": {"top": {"ionisation_energy": 7.6, "electron_affinity": 3.3}, "bottom": {"ionisation_energy": 7.67, "electron_affinity": 3.37}, "gap": 4.3}, "one-shot HSE06": {"top": {"ionisation_energy": 8.38, "electron_affinity": 2.84}, "bottom": {"ionisation_energy": 8.45, "electron_affinity": 2.91}, "gap": 5.54}}, "r²SCAN+rVV10_sites": [{"what": "Dy", "depth_under_the_top_layer_A": 2.37, "coordination": 6.6, "bond_A": 2.29, "bader_charge_e": 2.15}, {"what": "Dy", "depth_under_the_top_layer_A": 2.58, "distances_to_those_before_A": [4.74], "coordination": 5.4, "bond_A": 2.254, "bader_charge_e": 2.1}, {"what": "O vacancy", "depth_under_the_top_layer_A": 1.1, "distances_to_those_before_A": [4.18, 2.39]}]}, "in the middle": {"search": "PET-MAD relaxed 845 starts, of which 372 left the phase, and r²SCAN+rVV10 relaxed 6. Of PET-MAD's starts, 14 came from the forms that like dopants or hosts take. The others ended -0.36 (out of the phase), +0.00, +0.08 (out of the phase), +0.09 and +0.18 (out of the phase) eV from this one.", "r²SCAN+rVV10_change_in_the_bonds_far_from_them_A": 0.12, "that_change_in_each_layer_from_the_top_A": [0.33, 0.38, 0.34, 0.11, 0.04, 0.02], "solution_energy_eV_per_Dy": {"r²SCAN+rVV10": 0.716, "r²SCAN": 0.718, "PBEsol": 0.616, "LDA": 0.542, "one-shot HSE06": 0.678, "methods_agree_on_the_sign": "yes"}, "change_from_the_undoped_film_in_the_top's_vacuum_over_the_bottom's_eV": {"r²SCAN+rVV10": -0.42, "r²SCAN": -0.42, "PBEsol": -0.38, "LDA": -0.37}, "the_film's_own_edges_eV": {"r²SCAN+rVV10": {"top": {"ionisation_energy": 7.25, "electron_affinity": 3.4}, "bottom": {"ionisation_energy": 7.67, "electron_affinity": 3.82}, "gap": 3.85}, "one-shot HSE06": {"top": {"ionisation_energy": 8.03, "electron_affinity": 2.94}, "bottom": {"ionisation_energy": 8.44, "electron_affinity": 3.36}, "gap": 5.09}}, "r²SCAN+rVV10_sites": [{"what": "Dy", "depth_under_the_top_layer_A": 5.43, "coordination": 5.6, "bond_A": 2.215, "bader_charge_e": 2.06}, {"what": "Dy", "depth_under_the_top_layer_A": 5.37, "distances_to_those_before_A": [3.67], "coordination": 6.2, "bond_A": 2.238, "bader_charge_e": 2.09}, {"what": "O vacancy", "depth_under_the_top_layer_A": 4.16, "distances_to_those_before_A": [2.11, 2.37]}]}}, "r²SCAN+rVV10_structure_with_the_dopants_in_the_second_layer": {"cell_A": [[5.015, 0.0, 0.0], [0.0, 10.076, 0.0], [0.0, 0.0, 29.4]], "fractional_positions": {"O": "0.4124 0.0750 0.7626; 0.8685 0.2791 0.7621; 0.3455 0.7515 0.7589; 0.3473 0.4196 0.7481; 0.8654 0.5744 0.7162; 0.0391 0.0474 0.7026; 0.4769 0.2502 0.6803; 0.1474 0.7604 0.6719; 0.5592 0.9270 0.6710; 0.9887 0.3128 0.6702; 0.4654 0.5183 0.6680; 0.1120 0.0439 0.6071; 0.0811 0.5278 0.6045; 0.5647 0.2415 0.5897; 0.5396 0.7420 0.5874; 0.5495 0.4873 0.5799; 0.5632 0.9893 0.5793; 0.0446 0.7772 0.5733; 0.0828 0.2861 0.5693; 0.9679 0.0350 0.5171; 0.9541 0.5386 0.5165; 0.4906 0.2397 0.5009; 0.4740 0.7388 0.5006; 0.4849 0.4883 0.4917; 0.4936 0.9886 0.4907; 0.9661 0.2860 0.4784; 0.9586 0.7863 0.4776; 0.0832 0.5351 0.4270; 0.0855 0.0357 0.4269; 0.5608 0.2367 0.4128; 0.5588 0.7369 0.4127; 0.5540 0.4858 0.4008; 0.5537 0.9856 0.4003; 0.0842 0.2829 0.3884; 0.0832 0.7831 0.3882; 0.9737 0.5263 0.3363; 0.9753 0.0258 0.3362; 0.4999 0.2348 0.3255; 0.4979 0.7348 0.3254; 0.5036 0.4831 0.3069; 0.5049 0.9830 0.3065; 0.9810 0.2683 0.2993; 0.9795 0.7683 0.2990; 0.0291 0.4975 0.2439; 0.0299 0.9978 0.2437; 0.5191 0.2309 0.2375; 0.5178 0.7303 0.2374", "Hf": "0.1968 0.2160 0.7334; 0.3219 0.9223 0.7258; 0.2495 0.6021 0.7211; 0.7066 0.3891 0.7160; 0.3014 0.3669 0.6239; 0.2956 0.8736 0.6190; 0.2852 0.6091 0.5474; 0.2944 0.1184 0.5471; 0.7568 0.3625 0.5372; 0.7491 0.8623 0.5339; 0.7638 0.1139 0.4578; 0.7565 0.6112 0.4575; 0.2909 0.3612 0.4465; 0.2892 0.8614 0.4461; 0.2842 0.6125 0.3677; 0.2854 0.1125 0.3675; 0.7616 0.3604 0.3571; 0.7604 0.8604 0.3569; 0.7652 0.6143 0.2752; 0.7664 0.1145 0.2752; 0.2821 0.3577 0.2692; 0.2816 0.8575 0.2691", "Dy": "0.7647 0.1119 0.6434; 0.7962 0.6423 0.6365"}}, "notes_on_the_results": {"doubts": ["The film with the dopants in the top layer is only metastable. Another, in which the bonds far from them change by 0.50 Å, lies 0.45 eV a cell lower in r²SCAN+rVV10. No barrier towards the lower film was calculated, so this one may only rest on a shoulder on the way there.", "PET-MAD hasn't shown that the film with the dopants in the second layer returns to its phase with the host's own atoms put back, so its values may include a lasting rearrangement of the host.", "The film with the dopants in the middle is only metastable. Another, in which the bonds far from them change by 0.33 Å, lies 0.36 eV a cell lower in r²SCAN+rVV10. No barrier towards the lower film was calculated, so this one may only rest on a shoulder on the way there.", "With the dopants in the middle, the bonds of a face's layer change by 0.33 Å, though the film passes our mark, so the values that count from it include that rearrangement.", "The undoped film may have such a lower form too, whether or not its own record has found one, so this doesn't show that the dopants cause it."]}, "run_times": ["a crystal's r²SCAN+rVV10 relaxation in VASP, with steps from PET-MAD (12 atoms): 430 s on 8 vCPUs (AMD EPYC).", "a search of the faces with the learned potential PET-MAD, 4 runs (36 to 72 atoms): 100 to 260 s each on 16 vCPUs (AMD EPYC, Intel Xeon).", "a film's r²SCAN+rVV10 relaxation in VASP, with steps from PET-MAD, 18 runs (36 to 72 atoms): 539 to 2,378 s each on 16 vCPUs (AMD EPYC, Intel Xeon).", "a search of the dopants' sites with the learned potential PET-MAD, 12 runs (71 atoms): 288 to 711 s each on 32 vCPUs (AMD EPYC, Intel Xeon).", "a search of the dopants' sites with the learned potential PET-MAD, 8 runs (71 atoms): 21 to 169 s each on 8 vCPUs (AMD EPYC).", "a film's single points in VASP, in r²SCAN+rVV10, r²SCAN, PBEsol and the LDA, with Bader's charges by critic2, 4 runs (71 to 72 atoms): 1,186 to 1,879 s each on 16 vCPUs (AMD EPYC, Intel Xeon).", "a film's one-shot HSE06 single point in VASP, after one in r²SCAN+rVV10, 4 runs (71 to 72 atoms): 925 to 1,025 s each on 16 vCPUs (AMD EPYC, Intel Xeon).", "a crystal's single points in VASP, in r²SCAN+rVV10, r²SCAN, PBEsol and the LDA, with Bader's charges by critic2 (24 atoms): 468 s on 8 vCPUs (AMD EPYC).", "a crystal's one-shot HSE06 single point in VASP, after one in r²SCAN+rVV10, 2 runs (12 to 24 atoms): 135 to 284 s each on 8 vCPUs (AMD EPYC).", "a crystal's r²SCAN+rVV10 relaxation in VASP, with steps from PET-MAD (40 atoms): 1,267 s on 32 vCPUs (AMD EPYC).", "a crystal's single points in VASP, in r²SCAN+rVV10, r²SCAN, PBEsol and the LDA, with Bader's charges by critic2 (40 atoms): 959 s on 32 vCPUs (AMD EPYC).", "a crystal's one-shot HSE06 single point in VASP, after one in r²SCAN+rVV10 (40 atoms): 562 s on 16 vCPUs (AMD EPYC).", "a crystal's r²SCAN+rVV10 relaxation in VASP, with steps from PET-MAD (12 atoms): 473 s on 16 vCPUs (AMD EPYC).", "a crystal's single points in VASP, in r²SCAN+rVV10, r²SCAN, PBEsol and the LDA, with Bader's charges by critic2 (12 atoms): 176 s on 16 vCPUs (AMD EPYC)."]}